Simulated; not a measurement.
{"formula": "V6MnFe", "space_group": "P4/mmm", "property": "magnetocrystalline anisotropy and orbital moments", "method": {"name": "r²SCAN with spin–orbit coupling, in the projected form, by second variation, summed by tetrahedra, without the spins' canting", "program": "dft", "known_error": "On 20 ferromagnetic metals in our tests, given their measured structures and orders, it had the measured easy direction for 16 and the anisotropy constant within a factor of two for 10, but another order can reverse its sign. r²SCAN has no unique form for spins that can tilt. On 60 random magnets with small cells, in the DFT code but with smearing, older PAW data and coarser k-meshes, the spin–orbit part in its multicollinear form, which we trust less, differed from the projected form's by a median of 21%, and had the other sign for 6."}, "notes": ["The anisotropy is for 0 K, and includes the dipolar energy. We haven't tested the orbital moments against measurements.", "The remaining notes are on the crystal's structure and ground state.", "r²SCAN puts the magnetic metals Cr, Fe and Co too low in energy beside many of their compounds, so one that has been made can seem unstable, most of all where that element is among its competing phases.", "r²SCAN can give a metal moments that are too large, or that the real one lacks, and can choose the wrong order."], "caution": "Some of these results are doubtful; see the notes after them.", "structure": {"cell": {"a": 4.157, "c": 5.88}, "sites": [["V", "1a", 0, 0, 0], ["V", "1d", 0.5, 0.5, 0.5], ["V", "4i", 0, 0.5, 0.2506], ["Mn", "1b", 0, 0, 0.5], ["Fe", "1c", 0.5, 0.5, 0]], "relaxed_in": "r²SCAN", "starting_structure": "a calculated one from the Open Quantum Materials Database"}, "values": {"anisotropy_constant_MJ_per_m3": 0.0047, "anisotropy_energy_meV_per_magnetic_atom": 0.0004, "easy_axis": "c", "direction_is_clear_of_the_k_point_error": false, "spin_magnetisation_T": 0.25, "orbital_moments_μB": {"spins along c": {"V1": -0.008, "V2": -0.008, "V3": -0.015, "Mn": 0.005, "Fe": 0.033}, "spins along a": {"V1": -0.009, "V2": -0.007, "V3": -0.015, "Mn": 0.005, "Fe": 0.032}}}, "ground_state": {"method": "r²SCAN", "program": "dft", "energy_above_hull_meV_per_atom": 32, "magnetic_order": "ferrimagnetic"}, "notes_on_the_results": {"notes": ["In the calculated order, spins are opposed in all of the Mn–V3 pairs at 2.54 Å and in all of the V2–V3 pairs at 2.54 Å. An element's sites are numbered as they come in the structure. The real crystal's pattern can be another.", "Spin–orbit coupling is added to the collinear state by second variation. In r²SCAN the spin moments within atomic spheres are V1 1.19, V2 1.12, V3 −0.86, Mn 1.81, Fe 1.84 μB. The magnetic atoms are taken to be those of V1, V2, V3, Mn and Fe.", "The easy axis comes out as c. Spins at right angles to it, along a, cost 0.0004 meV per magnetic atom more, so K = 0.0047 MJ/m³, to within about 0.0045 from the k-points and how they are summed. K is too near its error, so which direction is easier isn't settled.", "In meV per magnetic atom, the energy along a less that along c is made of +0.0006 from spin–orbit coupling in second variation with smearing, −0.0003 from removing the smearing and +0.0000 from the dipolar fields between the atoms (without a sample's shape). Half the change in each element's spin–orbit energy is V +0.0006, Mn +0.0007, Fe −0.0006. That splits what two elements cause together equally between them, and would add up to the first part if second order were exact.", "Orbital moments are means over a site's atoms, projected on orthogonalised (Löwdin) atomic orbitals, in second variation, and positive where parallel to the atom's spin.", "The anisotropy field 2|K|/M would be 0.047 T and the hardness 0.31, but no field, magnetic hardness or energy product is given as a value, since K's sign isn't settled.", "The elements' parts nearly cancel, so second variation may be far off a self-consistent result.", "The dipolar part is summed over the spin density of the run without spin–orbit coupling. It leaves out each atom's field on itself, taking an atom to be all the points that lie nearest to it.", "In its projected form, r²SCAN sees the spin density only along the direction that is being tested, so a tilt of the spins away from that direction has no exchange field. Symmetry lets the spins cant when they lie along some of these directions. The projected form leaves out the energy of that canting, which can exceed the whole anisotropy, and reverse its sign.", "The finest k-mesh has 4,536 points. The directions' energies are summed on it by tetrahedra, which have no smearing but converge more slowly with the k-mesh. The density, the spin and orbital moments and the elements' shares have a Gaussian smearing of 0.1 eV. The PAW data and the cutoff, of 561 eV, are the defaults of the DFT code."]}, "run_times": {"this_property": ["r²SCAN single point (8 atoms, 567 k-points, spin-polarised): 30 s on 4 vCPUs (Intel Xeon).", "NumPy and SciPy, dipolar sum over the spin density: 6 s on 4 vCPUs (Intel Xeon).", "r²SCAN single point with force-theorem magnetic anisotropy, continued from the converged state (8 atoms, 567 k-points, 4,536-point k-mesh for the non-self-consistent bands, spin-polarised): 4.4 min on 4 vCPUs (Intel Xeon).", "Together these used 20 vCPU-minutes."]}}